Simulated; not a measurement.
{"formula": "Eu2CdTl", "space_group": "Fm-3m", "property": "relaxed structure and formation energy", "method": {"name": "r²SCAN", "program": "our DFT code", "known_error": "On alloys and other crystals with few anions or none in our tests, it missed measured formation enthalpies by 0.05 eV per atom and volumes by 1.5% on average. Its competing phases and elements may have used any of our builds. Put on one zero, their energies agreed within 0.13 meV per atom in nine of ten, but about one magnetic run in fifty ended in another state."}, "notes": ["A learned potential took the relaxation's first steps, and DFT finished it. No distortion of lower symmetry was looked for, except any that an order of spins or orbitals brings, so the crystal may be unstable against one.", "The values with spin–orbit coupling rest on a further run, with no atom moved and the spins started along c. All the others leave it out. In our tests on six compounds, our DFT code and VASP differed by 0.01 eV per atom on average in the coupling's effect on the formation energy.", "The hull is built from a list of measured and predicted phases of these elements, in the same method. Most of those were relaxed by a learned potential and then loosely by DFT, which in a few left the potential's cell as it was.", "Without spin–orbit coupling, which lowers free atoms of Tl, Pb, Bi and Po, the cohesive energy is too high.", "The states at the Fermi level are averaged over about 0.1 eV.", "Our list of phases has no other structure of this formula, so none was compared.", "The relaxed crystal is itself among the listed phases, one from the Materials Project.", "r²SCAN puts Eu's filled 4f levels too high, which narrows the gap of a compound of divalent Eu or closes it, and its volume can be 5% too small.", "r²SCAN can choose the wrong magnetic order in a metal."], "caution": "Some of these results are doubtful; see the notes after them.", "structure": {"cell": {"a": 7.862}, "sites": [["Eu", "8c", 0.25, 0.25, 0.25], ["Cd", "4a", 0, 0, 0], ["Tl", "4b", 0.5, 0.5, 0.5]], "relaxed_in": "r²SCAN", "before_relaxation": {"source": "a calculated one from the Materials Project", "space_group": "Fm-3m", "cell": {"a": 7.895}, "sites": [["Eu", "8c", 0.25, 0.25, 0.25], ["Cd", "4a", 0, 0, 0], ["Tl", "4b", 0.5, 0.5, 0.5]]}}, "values": {"formation_energy_eV_per_atom": -0.476, "energy_above_hull_meV_per_atom": 0, "cohesive_energy_eV_per_atom": 2.36, "band_gap_eV": 0.0, "states_at_fermi_level_per_eV_per_atom": 0.73, "unenhanced_sommerfeld_coefficient_mJ_per_K2_per_mol_of_atoms": 1.71, "density_g_per_cm3": 8.48, "volume_Å3_per_atom": 30.37, "magnetic_order": "antiferromagnetic", "kind_of_order_is_decided_in_this_method": true, "net_moment_μB_per_formula_unit": 0.0, "formation_energy_with_spin_orbit_eV_per_atom": -0.508, "band_gap_with_spin_orbit_eV": 0.0, "states_at_fermi_level_with_spin_orbit_per_eV_per_atom": 0.82, "dimensions_of_bonding": 3, "is_polar": false, "nearest_neighbours_Å": {"Eu–Cd": 3.4, "Eu–Tl": 3.4}, "neighbours": {"Eu": "4 Tl at 3.40 Å, 4 Cd at 3.40 Å and 6 Eu at 3.93 Å", "Cd": "8 Eu at 3.40 Å [cube]", "Tl": "8 Eu at 3.40 Å [cube]"}, "shortest_distances_of_other_pairs_Å": {"Cd–Tl": 3.93}, "lowest_mixture_of_other_formulas": [{"formula": "Eu4CdTl3", "space_group": "P4/mmm", "share_of_atoms": 0.667, "formation_energy_eV_per_atom": -0.503, "structure_is_from": "OQMD"}, {"formula": "EuCd", "space_group": "Pm-3m", "share_of_atoms": 0.333, "formation_energy_eV_per_atom": -0.394, "structure_is_from": "the Materials Project"}], "energy_above_that_mixture_meV_per_atom": -10}, "notes_on_the_results": {"notes": ["The formation energy is relative to distorted bcc Eu (antiferromagnetic in r²SCAN), hcp Cd and hcp Tl.", "In its magnetic order, a distortion strains the crystal by up to 1.0%, which is averaged out in the structure that is given."]}, "run_times": {"relaxation_and_ground_state": ["The learned potential PET-OMat, first guess at the structure, which DFT may not use (4 atoms): 8 s on 4 vCPUs (Intel Xeon).", "Our DFT code, r²SCAN single point, 11 runs (spin-polarised): from 7 s (4 atoms, 4×4×4 k-mesh) to 44 s (8 atoms, 392 k-points) on 4 vCPUs (Intel Xeon), summing to 4.2 min.", "Our DFT code, r²SCAN relaxation (4 atoms, 7×7×7 k-mesh, spin-polarised, 4 steps): 23 s on 4 vCPUs (Intel Xeon).", "Our DFT code, r²SCAN relaxation, 3 runs (spin-polarised, 4 steps): from 8 s (8 atoms, 392 k-points) to 13 s (4 atoms, 12×12×12 k-mesh) on 16 vCPUs, summing to 31 s.", "Our DFT code, r²SCAN single point with band energies (8 atoms, 392 k-points, bands at 100 k-points, spin-polarised): 30 s on 16 vCPUs (Intel Xeon).", "Our DFT code, r²SCAN single point with density of states (8 atoms, 72 k-points, 576-point k-mesh for the density of states, spin-polarised): 14 s on 16 vCPUs (Intel Xeon).", "Our DFT code, r²SCAN+SOC single point with density of states (8 atoms, 72 k-points, 576-point k-mesh for the density of states): 38 s on 16 vCPUs (Intel Xeon).", "Together these used 49 vCPU-minutes."]}}